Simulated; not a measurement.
{"formula": "Li2HgSnF8", "space_group": "Cmmm", "property": "spin–orbit splittings at the band edges", "method": {"name": "r²SCAN with spin–orbit coupling", "program": "dft", "known_error": "In our tests on 11 semiconductors with no atom heavier than tellurium, r²SCAN's split-off energies were typically 5% under the measured ones (in Carrier and Wei, arXiv:cond-mat/0403409), while its gaps are usually too narrow, and its spin splittings have had only one test against measurement (Sakano et al., arXiv:1205.3005)."}, "notes": ["The bands, and so the gap, were made self-consistent with spin–orbit coupling, with no atom moved.", "The crystal has an inversion, which with time reversal keeps every level twofold, so no band's spins are split.", "Coordinates of k are in the reciprocal axes of the conventional cell.", "The remaining notes are on the crystal's structure and ground state.", "The gap of a halide in r²SCAN is typically 25 to 35% too narrow, by our tests."], "structure": {"cell": {"a": 6.549, "b": 6.645, "c": 7.042}, "sites": [["Li", "4k", 0, 0, 0.2414], ["Hg", "2b", 0.5, 0, 0], ["Sn", "2c", 0.5, 0, 0.5], ["F", "4i", 0, 0.1887, 0], ["F", "4j", 0, 0.2066, 0.5], ["F", "8o", 0.2915, 0, 0.2945]], "relaxed_in": "r²SCAN", "starting_structure": "a calculated one from the Alexandria database"}, "values": {"r²SCAN_gap_without_the_coupling_eV": 3.5, "r²SCAN_gap_with_the_coupling_eV": 3.41, "valence_top_at": "near k = (0.02, 0.49, 0.5)", "conduction_bottom_at": "Γ", "valence_spin_splitting_meV": 0, "valence_spin_splitting_coefficient_α_eV_Å": 0, "conduction_spin_splitting_meV": 0, "conduction_spin_splitting_coefficient_α_eV_Å": 0}, "ground_state": {"method": "r²SCAN", "program": "dft", "energy_above_hull_meV_per_atom": 55, "magnetic_order": "none"}, "notes_on_the_results": {"notes": ["Without the coupling, neither edge is a threefold level that lies clear of the other bands, so no split-off energy is given."]}, "run_times": {"this_property": ["r²SCAN+SOC single point with band energies (12 atoms, 72 k-points, with a search for the band edges over many further k-points): 8 s on 16 vCPUs (Intel Xeon)."]}}